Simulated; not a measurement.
{"material": "amorphous Ta₅₂La₄₈ oxide", "family": "optical oxide films and glasses", "design": {"base": "Ta", "second": "La", "second_percent": 48, "third": null, "third_percent": 0, "fourth": null, "fourth_percent": 0}, "nominal_atomic_percent": {"La": 15.89, "O": 66.89, "Ta": 17.22}, "method": "One cell of this glass, which learned potentials quenched from the melt and DFT then relaxed. One cell's values scatter about the glass's. Springs kept the hot anions from pairing. So fast a quench leaves more disorder than a real glass has, and the composition may really crystallise or unmix. VASP then calculated the cells in r²SCAN+rVV10 at one k-point, without spin. A cell counts as relaxed if no force is over 0.15 eV/Å. A learned potential proposes how the ions follow a strain or a field, and directions in which it slides are pinned. That can leave one cell's modulus a fifth too high. The moduli are Voigt's averages, an upper bound. Neighbours are counted within 1.32 times the cation's usual distance to its three nearest anions, and their means are over the cations. The mean bond length averages each kind of bond's median. The formation energy is from the elements' crystals and molecules, whose runs had their own cutoff and k-meshes, with no correction. The electrons' responses are plain r²SCAN's. The spectrum is of independent electrons on a finer mesh, with the empty bands raised by HSE06's shift. Tauc's line is fitted where α is 30,000 to 200,000 per cm, and no gap is given where it ends well below the cells' lowest transitions. The index is at 633 nm, from ε∞ in a finite field, with that spectrum's dispersion.", "check_against_measurements": {"summary": "Against measurements on dense films and bulk glasses of oxides and oxynitrides, this method's mean error, and its root-mean-square error in a change, were: density 1% low and 5% (45 cases); Young's modulus 18% low and 21% (29 cases); index 1% high and 3% (34 cases); dielectric constant κ 3% low and 37% (76 cases); Tauc gap 13% low and 23% (31 cases, and 1 with no value). Over amorphous materials of all sorts, they were 1% high and 2% for 50 bond lengths, and 1% high and 13% for 53 coordination numbers. No formation energy or thermal conductivity was compared.", "properties": {"density": {"bar": "met", "least_change_taken_as_resolved": "12%"}, "Young's modulus": {"bar": "missed, with an error in a change of 21% (23% among films), against a bar of 11% and 64% for predicting no change", "least_change_taken_as_resolved": "26%"}, "refractive index": {"bar": "missed, with an error in a change of 4.1% among films, against a bar of 3.5% and 19% for predicting no change", "least_change_taken_as_resolved": "7%"}, "dielectric constant κ": {"bar": "missed, with an error in a change of 37% (45% among films), against a bar of 15% and 90% for predicting no change", "least_change_taken_as_resolved": "57%"}, "Tauc gap": {"bar": "missed, with an error in a change of 23%, against a bar of 9% and 39% for predicting no change", "least_change_taken_as_resolved": "26%"}, "mean bond length": {"bar": "missed, with an error in a change of 2.7% among films, against a bar of 2% and 22% for predicting no change", "least_change_taken_as_resolved": "4%"}, "mean coordination number": {"bar": "missed, with an error in a change of 13% (15% among films), against a bar of 10% and 69% for predicting no change", "least_change_taken_as_resolved": "17%"}}}, "known_limit": "In the comparison with measurements, five of nine films with much La or Zr had a calculated κ of 1.6 to 1.8 times the measured one, though two of LaLuO₃ had a third too little. So a rise in κ that comes from adding either may not be real.", "atoms_in_the_cell": {"La": 16, "O": 69, "Ta": 18}, "density_g_per_cm3": 7.274, "youngs_modulus_gpa": 88.683, "mean_coordination": 6.588, "mean_bond_length_angstrom": 2.26, "formation_energy_ev_per_atom": -3.45, "static_dielectric_constant": 20.992, "refractive_index": 2.063, "tauc_gap_ev": 5.343, "bulk_modulus_gpa": 85.794, "shear_modulus_gpa": 33.397, "electronic_dielectric_constant": 4.115, "hse06_gap_between_levels_at_gamma_ev": 4.899, "failures": [], "structure_from_the_learned_potential": {"cubic_cell_side_angstrom": 11.523, "positions_angstrom": {"La": [[6.754, 2.688, 6.794], [8.875, 3.957, 10.164], [3.564, 4.358, 1.252], [3.869, 6.225, 5.216], [5.319, 10.56, 4.962], [4.535, 7.758, 11.195], [2.839, 1.457, 6.943], [6.007, 10.666, 9.319], [10.322, 8.771, 2.535], [10.981, 9.181, 6.347], [6.939, 1.787, 2.035], [3.605, 0.177, 1.539], [8.954, 8.008, 9.997], [9.089, 4.226, 3.69], [0.906, 6.264, 8.736], [11.337, 2.106, 1.49]], "O": [[3.033, 9.376, 1.158], [5.529, 5.943, 8.033], [11.102, 6.608, 10.738], [6.79, 2.775, 9.509], [1.433, 8.363, 7.569], [1.279, 1.968, 8.867], [5.521, 5.429, 0.327], [3.951, 9.301, 9.467], [2.642, 5.103, 7.381], [9.206, 1.583, 0.13], [3.879, 3.844, 10.33], [7.65, 4.018, 1.583], [8.005, 7.496, 6.848], [10.67, 6.99, 7.367], [7.588, 0.139, 4.625], [4.486, 2.187, 2.599], [5.643, 10.73, 2.58], [3.242, 6.706, 1.369], [4.56, 3.15, 8.051], [0.644, 2.624, 6.369], [9.611, 7.997, 4.726], [7.57, 8.9, 3.365], [4.147, 7.937, 7.111], [7.535, 0.457, 7.873], [2.707, 3.175, 4.894], [8.664, 3.945, 7.492], [8.239, 5.572, 5.408], [1.337, 0.944, 2.809], [8.312, 10.699, 10.031], [8.297, 6.12, 11.422], [4.855, 1.49, 5.555], [6.017, 7.623, 5.339], [10.069, 6.044, 2.288], [3.677, 10.691, 6.765], [3.17, 6.278, 9.729], [5.256, 1.589, 0.139], [1.839, 10.762, 8.788], [1.173, 11.295, 5.842], [6.193, 9.669, 7.127], [6.586, 8.184, 9.29], [4.385, 4.783, 3.353], [8.741, 9.137, 0.656], [10.931, 4.36, 8.554], [3.478, 8.04, 3.827], [3.195, 10.953, 3.854], [9.841, 11.367, 6.5], [0.647, 7.43, 1.656], [9.79, 9.557, 8.274], [7.476, 6.209, 3.154], [1.015, 9.224, 3.484], [4.346, 0.836, 9.12], [10.812, 10.959, 1.176], [1.569, 5.763, 4.704], [1.272, 4.585, 1.17], [10.705, 4.664, 5.904], [6.373, 7.728, 1.284], [9.368, 1.779, 3.08], [7.938, 11.273, 1.507], [5.23, 4.271, 5.793], [9.889, 1.779, 8.481], [1.745, 0.93, 0.006], [11.522, 3.565, 3.466], [5.778, 9.926, 0.06], [10.733, 11.458, 9.993], [6.708, 2.921, 4.103], [9.346, 2.305, 5.698], [10.402, 4.069, 0.364], [8.598, 5.999, 8.878], [10.613, 10.878, 4.041]], "Ta": [[1.036, 0.494, 9.865], [6.157, 7.842, 7.462], [9.322, 0.657, 4.66], [4.028, 4.985, 8.595], [7.777, 7.396, 4.615], [0.981, 4.053, 4.938], [11.299, 5.705, 0.904], [3.026, 9.338, 7.86], [10.528, 3.06, 7.228], [7.09, 5.824, 1.236], [1.332, 11.047, 4.031], [5.029, 2.358, 9.956], [9.323, 11.247, 0.142], [4.773, 3.127, 4.324], [6.856, 9.599, 1.595], [2.39, 8.09, 2.326], [9.254, 11.439, 8.338], [9.203, 5.841, 7.106]]}}, "structure_relaxed_by_dft": {"cubic_cell_side_angstrom": 11.455, "positions_angstrom": {"La": [[6.787, 2.636, 6.721], [8.761, 3.87, 10.146], [3.549, 4.315, 1.228], [3.863, 6.191, 5.18], [5.323, 10.427, 4.908], [4.511, 7.704, 11.126], [2.853, 1.448, 6.817], [5.929, 10.598, 9.287], [10.278, 8.658, 2.529], [10.891, 9.138, 6.322], [6.93, 1.718, 2.017], [3.581, 0.184, 1.51], [8.908, 7.904, 9.877], [9.049, 4.178, 3.649], [0.916, 6.283, 8.718], [11.286, 2.124, 1.464]], "O": [[3.005, 9.322, 1.148], [5.457, 5.892, 7.99], [11.015, 6.615, 10.685], [6.733, 2.744, 9.417], [1.396, 8.356, 7.514], [0.863, 2.068, 8.641], [5.474, 5.39, 0.248], [3.839, 9.282, 9.446], [2.569, 5.07, 7.318], [9.139, 1.533, 0.176], [3.789, 3.762, 10.259], [7.588, 3.946, 1.519], [7.954, 7.411, 6.831], [10.53, 7.01, 7.485], [7.542, 0.218, 4.684], [4.468, 2.212, 2.536], [5.636, 10.744, 2.554], [3.231, 6.648, 1.379], [4.509, 3.106, 7.976], [0.725, 2.606, 6.213], [9.554, 7.938, 4.714], [7.459, 8.843, 3.409], [4.094, 7.902, 7.094], [7.412, 0.442, 7.797], [2.753, 3.289, 4.796], [8.715, 3.834, 7.476], [8.239, 5.482, 5.416], [1.354, 0.944, 2.748], [8.23, 10.671, 10.004], [8.259, 6.095, 11.397], [4.833, 1.496, 5.47], [5.966, 7.555, 5.341], [10.006, 6.038, 2.29], [3.687, 10.641, 6.667], [3.126, 6.207, 9.706], [5.255, 1.503, 0.097], [1.826, 10.851, 8.618], [1.175, 11.242, 5.794], [6.154, 9.594, 7.122], [6.489, 8.114, 9.296], [4.491, 4.812, 3.277], [8.683, 9.061, 0.641], [10.872, 4.4, 8.561], [3.559, 8.042, 3.808], [3.177, 10.869, 3.806], [9.799, 11.315, 6.49], [0.663, 7.372, 1.647], [9.701, 9.513, 8.253], [7.441, 6.133, 3.154], [1.02, 9.122, 3.508], [4.237, 0.804, 9.032], [10.834, 10.809, 1.152], [1.569, 5.852, 4.591], [1.269, 4.54, 1.096], [10.756, 4.658, 5.976], [6.314, 7.667, 1.312], [9.347, 1.784, 3.062], [8.001, 11.146, 1.637], [5.245, 4.263, 5.762], [9.718, 1.768, 8.522], [1.736, 1.088, 11.345], [0.013, 3.614, 3.413], [5.734, 9.887, 0.091], [10.685, 11.344, 9.958], [6.736, 2.922, 4.065], [9.456, 2.304, 5.693], [10.308, 4.042, 0.396], [8.427, 5.883, 8.845], [10.563, 10.795, 4.022]], "Ta": [[0.964, 0.59, 9.724], [6.116, 7.758, 7.448], [9.304, 0.68, 4.661], [3.96, 4.921, 8.537], [7.728, 7.306, 4.627], [0.988, 4.126, 4.892], [11.23, 5.683, 0.896], [2.986, 9.334, 7.798], [10.647, 2.974, 7.319], [7.016, 5.765, 1.235], [1.306, 10.974, 3.982], [4.971, 2.31, 9.863], [9.3, 11.119, 0.181], [4.796, 3.147, 4.264], [6.831, 9.528, 1.615], [2.406, 8.04, 2.346], [9.132, 11.381, 8.307], [9.187, 5.721, 7.12]]}}, "run_times": ["melt and quench on the learned potential PET-MAD-S 1.6 (with VASP's single points, to correct its pressure), 6 runs (102 to 103 atoms): 7,578 to 10,361 s each on 4 vCPUs (AMD EPYC).", "r²SCAN+rVV10 relaxation in VASP, 6 runs (102 to 103 atoms): 1,055 to 4,149 s each on 16 vCPUs (AMD EPYC).", "r²SCAN response to a field in VASP, 4 runs (102 to 103 atoms): 3,507 to 4,690 s each on 16 vCPUs (AMD EPYC).", "r²SCAN+rVV10 force constants in VASP, 4 runs (102 to 103 atoms): 1,129 to 1,327 s each on 16 vCPUs (AMD EPYC).", "r²SCAN+rVV10 elastic constants in VASP, 6 runs (102 to 103 atoms): 1,438 to 5,231 s each on 16 vCPUs (AMD EPYC, Intel Xeon).", "HSE06 levels in VASP, 4 runs (102 to 103 atoms): 390 to 708 s each on 16 vCPUs (AMD EPYC, Intel Xeon).", "r²SCAN optical spectrum in VASP, 4 runs (102 to 103 atoms): 1,143 to 1,573 s each on 16 vCPUs (AMD EPYC).", "r²SCAN response to a field in VASP (again, by damped steps, as the Born charges had missed their sum rule) (103 atoms): 4,617 s on 16 vCPUs (AMD EPYC)."]}